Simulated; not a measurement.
{"formula": "BaTi2As2O", "space_group": "P4/mmm", "property": "phonon-limited electrical resistivity", "method": {"name": "An attempt at harmonic phonons and their coupling to each spin's electrons by linear response in PBEsol, without spin–orbit coupling", "program": "dft", "known_error": "It leaves out magnons and disorder of the spins, and in our tests it gave 0.24 to 0.79 times the measured resistivities of seven magnets that are ordered at 300 K, and Fe's current a polarisation of 21%, against 77% measured in a film (arXiv:2412.20531)."}, "notes": ["It's in PBEsol since the DFT code's linear response in r²SCAN doesn't take magnets.", "The remaining notes are on the crystal's structure and ground state.", "r²SCAN can give a metal moments that are too large, or that the real one lacks, and can choose the wrong order."], "caution": "The crystal's structure or ground state is in some doubt; see the notes after the results.", "values": {"resistivity_300K_microohm_cm": null}, "structure": {"cell": {"a": 4.043, "c": 7.396}, "sites": [["Ba", "1a", 0, 0, 0], ["Ti", "2e", 0, 0.5, 0.5], ["As", "2h", 0.5, 0.5, 0.2591], ["O", "1b", 0, 0, 0.5]], "relaxed_in": "r²SCAN", "starting_structure": "a calculated one from the Materials Project"}, "ground_state": {"method": "r²SCAN", "program": "dft", "energy_above_hull_meV_per_atom": 0, "magnetic_order": "antiferromagnetic"}, "notes_on_the_results": {"notes": ["No value is given. PBEsol loses its moments, so the response would be of another state than the ground state's. Either state may be the real one.", "The remaining notes are on the crystal's structure and ground state.", "In its magnetic order, a distortion shifts atoms by up to 0.03 Å, which is averaged out in the structure that is given.", "The ground state's bands, in r²SCAN, touch or overlap only slightly, and that functional can close a real gap."]}, "run_times": {"this_property": ["PBEsol single point, 2 runs (24 atoms): 21 s (3×3×3 k-mesh, spin-polarised) and 24 s (200 k-points) on 4 vCPUs (AMD EPYC).", "PBEsol single point (24 atoms, 200 k-points, spin-polarised): 21 s on 16 vCPUs (AMD EPYC).", "PBEsol relaxation (24 atoms, 75 k-points, spin-polarised, 7 steps): 35 s on 16 vCPUs (AMD EPYC).", "Together these used 18 vCPU-minutes."]}}